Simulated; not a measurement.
{"formula": "PdSn", "space_group": "Pnma", "property": "optical response and colour of a metal", "method": {"name": "r²SCAN", "program": "dft", "known_error": "In our tests on 21 metals, its reflectance near 633 nm missed the measured one by 4 percentage points in the median, but by 19 to 28 in copper, TiN and AuAl₂, and in an earlier test by 38 in VN."}, "notes": ["The spectrum is that of independent particles, without local fields or spin–orbit coupling. The free electrons' damping isn't calculated, but taken as 0.1 eV. The transitions between bands are smeared by 0.1 eV, and their lifetimes, which would smooth peaks and dips, are left out.", "A reflectance is a flat surface's at normal incidence, and the colour is that of its mirror reflection in daylight. They and ε are means over polarisations. The film is free-standing and has that mean ε, and the sunlight is AM1.5G. The sphere is far smaller than the wavelength, and a value for a range is a mean over photon energy.", "The lowest plasmon is taken as the first energy at which ε₁ rises through zero with an ε₂ under 2, or under 5 if that zero is sharp. The strongest peak of energy loss can lie far higher. Over 8 eV ε₁ often grazes zero, so the plasmon can be many eV wide, and another zero could have counted. Its energy hasn't been tested against measurement."], "caution": "The crystal's structure or ground state is in some doubt; see the notes after the results.", "structure": {"cell": {"a": 6.096, "b": 3.945, "c": 6.475}, "sites": [["Pd", "4c", 0.009, 0.25, 0.1923], ["Sn", "4c", 0.1927, 0.25, 0.5918]], "relaxed_in": "r²SCAN", "starting_structure": "a measured one from the Crystallography Open Database"}, "values": {"unscreened_plasma_energy_of_free_electrons_eV": 5.25, "least_unscreened_plasma_energy_over_polarisations_eV": 4.76, "polarisation_of_plasmon_and_onset": "along b", "lowest_plasmon_eV": 15.07, "interband_onset_eV": null, "reflectance_percent": {"450 nm": 59, "550 nm": 60, "633 nm": 62, "650 nm": 62}, "permittivity_at_633_nm": {"ε1": -5.3, "ε2": 25}, "interband_ε2": {"0.5 eV": 40, "0.75 eV": 34, "1 eV": 32, "1.25 eV": 26, "1.5 eV": 27, "2 eV": 24, "3 eV": 12, "5 eV": 7.7}, "plasmonic_quality_−ε1/ε2_at_633_nm": 0.21, "colour_CIELAB": {"L*": 82, "a*": 0, "b*": 1, "C*": 1}, "sunlight_absorbed_by_an_opaque_piece_percent": 38, "daylight_through_a_10_nm_film_percent": 20, "width_of_hyperbolic_range_eV": 0.0, "absorption_of_a_small_sphere_in_water_um2_per_um3": {"400 to 700 nm": 15, "700 to 1350 nm": 4.9}, "mean_interband_ε2_from_800_to_2500_nm": 31}, "ground_state": {"method": "r²SCAN", "program": "dft", "energy_above_hull_meV_per_atom": 0, "magnetic_order": "none"}, "notes_on_the_results": {"notes": ["The free electrons' plasma energy is 5.25 eV (5.3 along a, 5.6 along b and 4.8 along c). The plasmon is given for light polarised along b, where the crystal conducts best. With the transitions between bands, the lowest plasmon lies at 15.07 eV, where that polarisation's ε₁ rises through zero and ε₂, with the free electrons' part, is 1.0.", "For light polarised along b, the ε₂ of the transitions between bands is already over 1 at 0.3 eV, the lowest energy that is looked at, so no onset is given. A clear window, in which it stays under 1 just above the plasmon, is looked for only where the plasmon lies under 5 eV.", "At 633 nm, by axis, ε is 1.7 + 25i along a, −13 + 26i along b and −4.2 + 25i along c. Depending on the polarisation, it reflects 56% along a, 69% along b and 60% along c, a contrast of 12 points by the unrounded values.", "The absorption of a small sphere of it in water has no strong, clear peak between 0.5 and 5 eV, but rises to 69 μm² per μm³ by 5 eV. The sphere's plasmon needs ε₁ near −3.5 and a small ε₂.", "From 1.19 eV to 2.07 eV, ε₁ is negative for one polarisation and positive for another, and that is the widest of several such stretches. But to count as hyperbolic it has to be larger in size than ε₂ in both, and no such range is 0.05 eV wide. Within that stretch it comes nearest at 1.72 eV, where ε is 4.6 + 23i along a, −9.7 + 32i along b and 0.49 + 30i along c.", "The remaining notes are on the crystal's structure and ground state.", "Learned potentials relaxed some other structures of this formula and put them higher, and DFT didn't calculate them, so one may still be lower."]}, "run_times": {"this_property": ["r²SCAN single point with independent-particle optics (8 atoms, 400 k-points, 66 empty bands): 42 min on 4 vCPUs (AMD EPYC)."]}}